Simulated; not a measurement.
{"formula": "Mg4TaRh5", "space_group": "P4/mmm", "property": "optical response and colour of a metal", "method": {"name": "r²SCAN", "program": "dft", "known_error": "In our tests on 21 metals, its reflectance near 633 nm missed the measured one by 4 percentage points in the median, but by 19 to 28 in copper, TiN and AuAl₂, and in an earlier test by 38 in VN."}, "notes": ["The spectrum is that of independent particles, without local fields or spin–orbit coupling. The free electrons' damping isn't calculated, but taken as 0.1 eV. The transitions between bands are smeared by 0.1 eV, and their lifetimes, which would smooth peaks and dips, are left out.", "A reflectance is a flat surface's at normal incidence, and the colour is that of its mirror reflection in daylight. They and ε are means over polarisations. The film is free-standing and has that mean ε, and the sunlight is AM1.5G. The sphere is far smaller than the wavelength, and a value for a range is a mean over photon energy.", "The lowest plasmon is taken as the first energy at which ε₁ rises through zero with an ε₂ under 2, or under 5 if that zero is sharp. The strongest peak of energy loss can lie far higher. Over 8 eV ε₁ often grazes zero, so the plasmon can be many eV wide, and another zero could have counted. Its energy hasn't been tested against measurement."], "values": {"unscreened_plasma_energy_of_free_electrons_eV": 4.0, "least_unscreened_plasma_energy_over_polarisations_eV": 3.47, "polarisation_of_plasmon_and_onset": "across c", "lowest_plasmon_eV": 15.08, "interband_onset_eV": null, "reflectance_percent": {"450 nm": 49, "550 nm": 52, "633 nm": 54, "650 nm": 56}, "permittivity_at_633_nm": {"ε1": -3.4, "ε2": 15}, "interband_ε2": {"0.5 eV": 97, "0.75 eV": 53, "1 eV": 31, "1.25 eV": 28, "1.5 eV": 21, "2 eV": 15, "3 eV": 10, "5 eV": 8.7}, "plasmonic_quality_−ε1/ε2_at_633_nm": 0.22, "colour_CIELAB": {"L*": 77, "a*": -1, "b*": 4, "C*": 4}, "sunlight_absorbed_by_an_opaque_piece_percent": 39, "daylight_through_a_10_nm_film_percent": 29, "width_of_hyperbolic_range_eV": 0.0, "absorption_of_a_small_sphere_in_water_um2_per_um3": {"400 to 700 nm": 20, "700 to 1350 nm": 5.8}, "mean_interband_ε2_from_800_to_2500_nm": 40}, "structure": {"cell": {"a": 3.138, "c": 15.37}, "sites": [["Mg", "2g", 0, 0, 0.2081], ["Mg", "2g", 0, 0, 0.4016], ["Ta", "1a", 0, 0, 0], ["Rh", "1d", 0.5, 0.5, 0.5], ["Rh", "2h", 0.5, 0.5, 0.0957], ["Rh", "2h", 0.5, 0.5, 0.3009]], "relaxed_in": "r²SCAN", "starting_structure": "a calculated one from the Open Quantum Materials Database"}, "ground_state": {"method": "r²SCAN", "program": "dft", "energy_above_hull_meV_per_atom": 81, "magnetic_order": "none"}, "notes_on_the_results": {"notes": ["The free electrons' plasma energy is 4.00 eV (4.2 across c and 3.5 along c). The plasmon is given for light polarised across c, where the crystal conducts best. That polarisation's ε₁ first rises through zero at 2.92 eV, but with an ε₂ of 11 that is too damped to count as a plasmon. The lowest zero that is sharp, or has little loss, is the plasmon at 15.08 eV.", "For light polarised across c, the ε₂ of the transitions between bands is already over 1 at 0.3 eV, the lowest energy that is looked at, so no onset is given. A clear window, in which it stays under 1 just above the plasmon, is looked for only where the plasmon lies under 5 eV.", "At 633 nm, depending on the polarisation, it reflects 52% across c and 58% along c, a contrast of 7 points by the unrounded values.", "The absorption of a small sphere of it in water has no strong, clear peak between 0.5 and 5 eV, but rises to 61 μm² per μm³ by 5 eV. The sphere's plasmon needs ε₁ near −3.5 and a small ε₂.", "From 3.44 eV to 4.58 eV, ε₁ is negative for one polarisation and positive for another, and that is the widest of several such stretches. But to count as hyperbolic it has to be larger in size than ε₂ in both, and no such range is 0.05 eV wide. Within that stretch it comes nearest at 4.12 eV, where ε is −0.67 + 9.5i across c and 4.9 + 9.0i along c."]}, "run_times": {"this_property": ["r²SCAN single point with independent-particle optics (10 atoms, 392 k-points, 147 bands, k·p interpolation between the k-points): 3.0 min on 4 vCPUs (Intel Xeon)."]}}